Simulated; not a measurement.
{"formula": "CoO", "space_group": "F-43m", "property": "effective masses", "method": {"name": "r²SCAN+U without spin–orbit coupling or phonons, as the bare bands' conductivity masses, averaged over each edge's carriers at 300 K", "program": "The DFT code and BoltzTraP2 26.3.1"}, "notes": ["The distance to the next band is the least at one k-point, among the states within 0.1 eV of the edge.", "The masses are averaged over magnetic domains.", "The moments are held in their order, which a real crystal may have lost at 300 K. Another order, even of nearly the same energy, can halve or double a heavy mass.", "The magnetic cell is 4 times as large as the crystal's primitive cell. That folds the bands, so the next band can be the same one, brought from another wavevector.", "These masses can depend strongly on the U, and with the same U two codes differed by a quarter in one of our tests. Real carriers in such a crystal may hop as small polarons, which are left out.", "The remaining notes are on the crystal's structure and ground state.", "In our tests on oxides, the gap in r²SCAN with a U missed measured ones by 0.5 eV on average, and was about as often too wide as too narrow.", "r²SCAN+U can choose the wrong magnetic order, or give one to a crystal that really has none."], "caution": "Some of these results are doubtful; see the notes after them.", "structure": {"cell": {"a": 4.56}, "sites": [["Co", "4a", 0, 0, 0], ["O", "4c", 0.25, 0.25, 0.25]], "relaxed_in": "r²SCAN+U (U = 2.3 eV on Co)", "starting_structure": "a calculated one from the Materials Project"}, "values": {"electron_mass_mₑ": 0.39, "electron_density_of_states_mass_mₑ": 0.38, "effective_density_of_conduction_states_at_300_K_per_cm3": 5.9e+18, "distance_to_the_next_conduction_band_of_its_spin_eV": 1.23, "hole_mass_mₑ": 3.3, "hole_density_of_states_mass_mₑ": 8.8, "effective_density_of_valence_states_at_300_K_per_cm3": 6.6e+20, "distance_to_the_next_valence_band_of_its_spin_eV": 0.0}, "ground_state": {"method": "r²SCAN+U", "program": "dft", "energy_above_hull_meV_per_atom": 0, "magnetic_order": "antiferromagnetic"}, "notes_on_the_results": {"notes": ["The remaining notes are on the crystal's structure and ground state.", "The lowest calculated mixture of competing phases rests on the fitted energy of Co, with which that metal's compounds are usually off by 0.1 eV for each of its atoms, and seldom by over 0.3. Alloys and other metal-rich compounds of Co are left out in r²SCAN+U, and one of them might lower the mixture.", "In its magnetic order, a distortion strains the crystal by up to 0.5%, which is averaged out in the structure that is given."], "on_the_method": {"known_error": "We have no test on magnets or on bands as narrow as its holes', whose masses depend strongly on the functional and the U, and whose real carriers often hop as small polarons."}}, "run_times": {"this_property": ["r²SCAN+U single point with band energies, 3 runs (8 atoms, 432 k-points, spin-polarised): from 10 s (bands at 1 k-point) to 20 s (bands at 66 k-points) on 4 vCPUs (AMD EPYC), summing to 42 s.", "r²SCAN+U single point with band energies, 4 runs (8 atoms, 432 k-points, spin-polarised): from 11 s (bands at 106 k-points) to 20 s (bands at 320 k-points) on 16 vCPUs (AMD EPYC), summing to 66 s.", "BoltzTraP2, band interpolation and Boltzmann transport (8 atoms, 10 bands, 441 irreducible k-points): 40 s on 4 vCPUs (AMD EPYC).", "Together these used 23 vCPU-minutes."]}}